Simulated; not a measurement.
{"formula": "GaTaO4", "space_group": "Pbcn", "property": "spin–orbit splittings at the band edges", "method": {"name": "r²SCAN with spin–orbit coupling", "program": "dft", "known_error": "In our tests on 11 semiconductors with no atom heavier than tellurium, r²SCAN's split-off energies were typically 5% under the measured ones (in Carrier and Wei, arXiv:cond-mat/0403409), while its gaps are usually too narrow, and its spin splittings have had only one test against measurement (Sakano et al., arXiv:1205.3005)."}, "notes": ["The bands, and so the gap, were made self-consistent with spin–orbit coupling, with no atom moved.", "The crystal has an inversion, which with time reversal keeps every level twofold, so no band's spins are split.", "Coordinates of k are in the reciprocal axes of the conventional cell.", "The remaining notes are on the crystal's structure and ground state.", "In a wide-gap oxide of Ti, V, Nb, Ta, Mo or W, the gap in r²SCAN is typically 0 to 15% below the measured edge of absorption, by our tests."], "caution": "The crystal's structure or ground state is in some doubt; see the notes after the results.", "structure": {"cell": {"a": 4.504, "b": 11.585, "c": 4.851}, "sites": [["Ga", "4c", 0, 0.0667, 0.25], ["Ta", "4c", 0, 0.3297, 0.25], ["O", "8d", 0.2298, 0.191, 0.0752], ["O", "8d", 0.2411, 0.0599, 0.5819]], "relaxed_in": "r²SCAN", "starting_structure": "a guess, made by putting other elements into another crystal's structure, and relaxing or resizing it with learned potentials"}, "values": {"r²SCAN_gap_without_the_coupling_eV": 3.55, "r²SCAN_gap_with_the_coupling_eV": 3.54, "valence_top_at": "near k = (0.38, 0, 0)", "conduction_bottom_at": "Γ", "valence_spin_splitting_meV": 0, "valence_spin_splitting_coefficient_α_eV_Å": 0, "conduction_spin_splitting_meV": 0, "conduction_spin_splitting_coefficient_α_eV_Å": 0}, "measured": ["Measured on GaTaO4 (P2/c): band gap 4.61 eV (powder, diffuse reflectance)."], "ground_state": {"method": "r²SCAN", "program": "dft", "energy_above_hull_meV_per_atom": 18, "magnetic_order": "none"}, "notes_on_the_results": {"notes": ["Without the coupling, neither edge is a threefold level that lies clear of the other bands, so no split-off energy is given.", "The remaining notes are on the crystal's structure and ground state.", "The crystal lies 18 meV per atom above another structure of this formula, one built by analogy with a form of InTaO₄, in space group P2/c."]}, "run_times": {"this_property": ["r²SCAN+SOC single point with band energies (24 atoms, 40 k-points, with a search for the band edges over many further k-points): 15 s on 16 vCPUs (AMD EPYC)."]}}